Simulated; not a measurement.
{"formula": "C4H18Cl3GdN6O8", "space_group": "C2/c", "property": "band gap", "method": {"name": "HSE06, without phonons or spin–orbit coupling", "program": "dft", "known_error": "In our tests on crystals of molecules or rare-gas atoms, HSE06's gap was 2 to 4.6 eV narrower than our G₀W₀'s and 3.8 narrower than one measured band gap, though 0.3 above one edge of absorption."}, "notes": ["HSE06 with spin–orbit coupling isn't set up here for magnets.", "Coordinates of k are in the reciprocal axes of the conventional cell.", "The remaining notes are on the crystal's structure and ground state.", "r²SCAN+rVV10 can choose the wrong magnetic order, or give one to a crystal that really has none."], "caution": "The crystal's structure or ground state is in some doubt; see the notes after the results.", "structure": {"cell": {"a": 7.648, "b": 12.618, "c": 17.46, "beta": 101.63}, "sites": [["Gd", "4e", 0, 0.1142, 0.25], ["C", "8f", 0.0105, 0.0466, 0.9054], ["C", "8f", 0.2049, 0.4942, 0.3391], ["O", "8f", 0.0828, 0.0199, 0.3692], ["O", "8f", 0.1203, 0.2415, 0.1724], ["O", "8f", 0.2435, 0.2017, 0.3353], ["O", "8f", 0.2461, 0.4688, 0.7785], ["N", "8f", 0.0399, 0.4986, 0.3513], ["N", "8f", 0.1043, 0.1115, 0.9585], ["N", "8f", 0.1723, 0.0551, 0.6034], ["H", "8f", 0.0105, 0.4681, 0.401], ["H", "8f", 0.0605, 0.4754, 0.6921], ["H", "8f", 0.047, 0.1754, 0.9792], ["H", "8f", 0.0579, 0.2734, 0.1236], ["H", "8f", 0.1614, 0.263, 0.6854], ["H", "8f", 0.2235, 0.0984, 0.5636], ["H", "8f", 0.2396, 0.11, 0.9669], ["H", "8f", 0.2422, 0.2692, 0.1846], ["H", "8f", 0.2034, 0.3227, 0.6121], ["Cl", "4e", 0, 0.8133, 0.25], ["Cl", "8f", 0.0443, 0.3397, 0.4934]], "relaxed_in": "r²SCAN+rVV10", "starting_structure": "a measured one from the Crystallography Open Database"}, "values": {"band_gap_eV": 6.22, "gap_type": "direct", "valence_top_at": "zone-boundary point k = (0.5, 0.5, 0)", "conduction_bottom_at": "zone-boundary point k = (0.5, 0.5, 0)", "least_direct_gap_eV": 6.22, "band_gap_with_spin_orbit_eV": null}, "ground_state": {"method": "r²SCAN+rVV10", "program": "dft", "energy_above_hull_meV_per_atom": 38, "band_gap_eV": 4.84, "magnetic_order": "ferromagnetic", "kind_of_order_is_decided_in_this_method": false}, "notes_on_the_results": {"notes": ["Both edges belong to the minority spin.", "The remaining notes are on the crystal's structure and ground state.", "The magnetic order is undecided, since the lowest states are too close to rank with confidence. The spins lie 7.4 Å or more apart and hardly couple, so they would be paramagnetic at all but the lowest temperatures."]}, "run_times": {"this_property": ["HSE06 single point with band energies (80 atoms, 9 k-points, bands at 6 k-points, spin-polarised): 2.2 min on 32 vCPUs (Intel Xeon)."]}}